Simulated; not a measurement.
{"what": "The passage of one Br atom through graphene with a six-atom hole (one ring) whose 6 rim atoms are replaced by N.", "series": ["Non-metal atoms through graphene with a six-atom hole (one ring) whose 6 rim atoms are replaced by N (the atom changes)", "Br atoms through openings in graphene (the opening changes)"], "method": "Plane-wave PAW DFT in VASP 6.6.1, with Gaussian smearing of 0.05 eV, and a correction of the energy for the cell's dipole. Structures, and every value that names no other method, are from r²SCAN+rVV10 on a shifted 2×2 k-mesh, at its own lattice constant. Structures, paths and vibrations are on quicker settings (450 eV, coarser grids and softer datasets), and the values under energies are single points at 500 eV. At each minimum and top the next lower total moment was tried too. So was the next higher, if the free guest and the empty sheet have that much, if moments were opposed, or if the gap for turning a spin was under 1.2 eV. Where a low-lying state had two or more unpaired electrons on separate atoms, one start with those opposed was tried as well. The values of HSE06+D3(BJ), rev-vdW-DF2, RPBE+D3(0) are single points at those structures, from r²SCAN+rVV10's lowest spin state and any of another total within 0.4 eV, and not their own minima or saddles. D3 is added by the library dftd3, with no three-body term. Each value under energies includes the change that r²SCAN+rVV10 gave on a shifted 4×4 k-mesh. The periodic cell is neutral, with one guest, and the sheet free-standing, with no substrate or field. Spin is collinear, with no spin–orbit coupling. Energies are static, with no zero-point or thermal terms, except where they say so.", "search": "The learned potential PET-MAD-S 1.6 proposed the structures: it dropped the atom on up to ten spots of each face (or of one, where they're alike) and put it at 16 random places in the sheet, all within 3.4 Å of the defect's middle, and relaxed 3 ways through, of which 2 had their minima relaxed in DFT. The minima and tops given here were then relaxed in r²SCAN+rVV10, with every atom free and the cell fixed, by our own optimiser. A hop's images were roughly relaxed across it, each with a spring to its proposed place, and its saddle was then converged with no spring. A saddle's order was tested only in the guest's own vibrations. The atom was also dropped into the widest channel in r²SCAN+rVV10 itself, and straight over the potential's best landing if that lay within the sheet and no other drop had reached it. The potential disfavours an unbonded atom, so DFT also tried it in the widest straight channel, which promised no lower way. The path is the lowest over all those hops, which may be joined through copies by symmetry. Hops that looked far lower than the highest weren't climbed. No path was tried on which the atom stays behind in place of one of the sheet's, or carries one away, so a lower route may exist.", "lab_check": "This kind missed its only measured barrier: r²SCAN+rVV10 gives 4.2 eV for H through flat graphene, four times the 1.0 eV that one lab infers for it (Sun et al., arXiv:1912.09220), perhaps of another process. H's binding to graphene is within 3% of a value inferred from its lifetime on graphite, and Si's bond in graphene's vacancy within 4% of its imaged length. Six of seven observed sites or moments are right. The exception is H on h-BN, which is seen on B in a thin film, and here rests unbonded. Nothing is checked for the chalcogenides, or for a barrier at a defect.", "known_errors": "The search can miss a lower path or minimum. Two random cases that were searched again, harder and from another seed, gave the same within 1 meV, which is too few to say how often. The cell's size is still untested for atoms. The other functionals are at the main one's lattice constant, so part of their spread is strain. In graphene and h-BN, RPBE gains about 0.8 eV for each Å by which the sheet's bonds lengthen in all, which can be most of a low barrier, and rev-vdW-DF2 a third of that. ", "definitions": "A minimum counts if the guest has pulled none of the sheet's atoms from its place and lies within 4.2 Å of the defect's axis, or else only where no other was found. A landing is the lowest such one that an atom dropped from that side relaxed into, which can lie within the sheet, or any lower one on the paths at over 0.5 Å from the middle on that side, if the way from there has the same top. A barrier is the path's top over that landing, so it leaves out the energy to get away again afterwards. The binding energy is the free atom's and the empty sheet's, less that of the deepest minimum that counts, which needn't lie on the path. A height is over the sheet's middle plane, as that lies about the atom. ", "empty_sheet": {"cell": "C60N6", "lattice_constant_A": 2.456, "faces_are_alike": true, "widest_straight_channel_radius_to_the_nuclei_A": 2.84, "buckling_A": 0.0, "cell_moment_muB": 0, "about": "It was relaxed from the lowest form that an earlier search, in our DFT code, had found from starts near the plain cut. One whose atoms have hopped to other sites could be lower.", "largest_move_as_the_opening_relaxed_A": 0.07}, "free_atom_moment_muB": {"r²SCAN+rVV10": 1.0, "HSE06+D3(BJ)": 1.0, "rev-vdW-DF2": 1.0, "RPBE+D3(0)": 1.0}, "energies": {"barrier_from_above_eV": {"r²SCAN+rVV10": 0.56, "HSE06+D3(BJ)": 0.81, "rev-vdW-DF2": 0.38, "RPBE+D3(0)": 0.58}, "binding_energy_eV": {"r²SCAN+rVV10": 0.54, "HSE06+D3(BJ)": 0.43, "rev-vdW-DF2": 0.61, "RPBE+D3(0)": 0.49}, "top_over_the_free_atom_eV": {"r²SCAN+rVV10": 0.02, "HSE06+D3(BJ)": 0.38, "rev-vdW-DF2": -0.24, "RPBE+D3(0)": 0.09}, "deepest_minimum_over_half_a_molecule_of_Br₂_eV": {"r²SCAN+rVV10": 0.62, "HSE06+D3(BJ)": 0.72, "rev-vdW-DF2": 0.62, "RPBE+D3(0)": 0.63}, "top_over_half_a_molecule_of_Br₂_eV": {"r²SCAN+rVV10": 1.18, "HSE06+D3(BJ)": 1.53, "rev-vdW-DF2": 1.0, "RPBE+D3(0)": 1.21}, "deepest_minimum_over_an_adatom_on_the_perfect_sheet_eV": {"r²SCAN+rVV10": 0.2, "HSE06+D3(BJ)": 0.15, "rev-vdW-DF2": 0.25, "RPBE+D3(0)": 0.32}, "top_over_an_adatom_on_the_perfect_sheet_eV": {"r²SCAN+rVV10": 0.76, "HSE06+D3(BJ)": 0.96, "rev-vdW-DF2": 0.62, "RPBE+D3(0)": 0.89}}, "agreement": {"barrier_from_above": "The 4 functionals span 0.43 eV (77% of r²SCAN+rVV10's value), and agree on the sign.", "binding_energy": "The 4 functionals span 0.18 eV (33% of r²SCAN+rVV10's value), and agree on the sign.", "top_over_the_free_atom": "The 4 functionals span 0.62 eV (3100% of r²SCAN+rVV10's value), and differ in sign."}, "the_guest's_vibrations_per_cm": {"about": "Harmonic, and negative where imaginary. The sheet is held still, so the top's lowest, which is taken as the one along the path, can be real. Those under about 100, or 200 for H, are within the noise.", "at_the_landing_from_above": [18, 53, 72], "at_the_top": [-28, 60, 88]}, "what_zero_point_energy_would_add_to_the_barrier_eV": 0.0, "rates": {"about": "Passages a second of an atom at the upper landing, by harmonic transition-state theory with no tunnelling: the prefactor times exp(−barrier/kT). The prefactor has only the guest's own vibrations and zero-point energy, with the sheet held still and soft or imaginary modes taken as at least 50 cm⁻¹, so it's rough, by a factor of ten or more. It leaves out getting away on the far side, and the atom's leaving, pairing or etching the sheet by easier ways.", "at_25_C": {"log10_of_the_prefactor_per_s": 12.0, "log10_of_the_rate_per_s": {"r²SCAN+rVV10": 2.6, "HSE06+D3(BJ)": -1.7, "rev-vdW-DF2": 5.6, "RPBE+D3(0)": 2.2}, "spread_in_decades": 7.3}, "at_400_C": {"log10_of_the_prefactor_per_s": 12.0, "log10_of_the_rate_per_s": {"r²SCAN+rVV10": 7.8, "HSE06+D3(BJ)": 6.0, "rev-vdW-DF2": 9.2, "RPBE+D3(0)": 7.7}, "spread_in_decades": 3.2}}, "landing_from_above": {"height_A": 2.18, "nearest_neighbours_A": {"N": [2.62]}, "moment_in_the_guest's_paw_sphere_muB": 0.54, "guest_bader_charge_e": -0.15, "largest_move_of_a_sheet_atom_A": 0.08, "cell_moment_muB": {"r²SCAN+rVV10": 1.0, "HSE06+D3(BJ)": 1.0, "rev-vdW-DF2": 1.0, "RPBE+D3(0)": 1.0}}, "top_of_the_path": {"height_A": 0.0, "nearest_neighbours_A": {"N": [2.84, 2.84, 2.86, 2.86, 2.87, 2.87]}, "moment_in_the_guest's_paw_sphere_muB": 0.88, "guest_bader_charge_e": 0.18, "largest_move_of_a_sheet_atom_A": 0.03, "cell_moment_muB": {"r²SCAN+rVV10": 2.01, "HSE06+D3(BJ)": 1.83, "rev-vdW-DF2": 2.0, "RPBE+D3(0)": 1.97}, "energy_of_deforming_the_sheet_alone_eV": 0.03}, "held_in_the_widest_channel": {"about": "In r²SCAN+rVV10 on the quicker settings, with the atom held at the height at which that is narrowest, and all else roughly relaxed on a spring. It needn't be a minimum or a saddle.", "over_the_free_atom_eV": 0.07}, "path": {"about": "From above to below, in r²SCAN+rVV10 on the quicker settings and the coarser mesh. Energies count from the landing from above, and the images' include the smearing's entropy. Images are only roughly relaxed, on springs, and can lie a few per cent over a saddle. Of two humps in a hop that mirror each other only one was climbed.", "steps": [{"minimum_eV": 0.0, "height_A": 2.18, "nearest_neighbours_A": {"N": [2.62]}}, {"hop": "climbed", "top_eV": 0.61, "images_height_A": [2.18, 1.8, 1.36, 0.85, 0.0, -0.84, -1.36, -1.79, -2.18], "images_eV": [0.0, 0.04, 0.19, 0.43, 0.6, 0.43, 0.19, 0.04, 0.0], "images_cell_moment_muB": [1.0, 1.0, 1.0, 1.0, 2.0, 1.0, 1.0, 1.0, 1.0]}, {"minimum_eV": 0.0, "height_A": -2.18, "nearest_neighbours_A": {"N": [2.62]}}], "crosses_this_far_from_the_axis_A": 0.0}, "structures": {"about": "Cartesian positions in Å, from r²SCAN+rVV10, of the guest and then of 24 of the sheet's atoms about its way.", "cell": [[14.737, 0.0, 0.0], [-7.368, 12.762, 0.0], [0.0, 0.0, 14.0]], "empty": ["C -1.17 3.50 0.00", "N 0.00 2.84 0.00", "C -1.22 4.94 0.00", "C 2.45 -2.76 0.00", "N 2.46 -1.42 0.00", "N 2.46 1.42 0.00", "C 3.62 0.74 0.00", "C 1.17 3.50 0.00", "C 2.45 2.76 0.00", "C 1.22 4.94 0.00", "C 3.62 -0.74 0.00", "C 4.89 -1.41 0.00", "C 4.89 1.41 0.00", "C 3.67 3.53 0.00", "C -3.62 0.74 0.00", "C -2.45 -2.76 0.00", "C -1.17 -3.50 0.00", "C -3.62 -0.74 0.00", "N -2.46 -1.42 0.00", "N -2.46 1.42 0.00", "C -3.67 3.53 0.00", "C -2.45 2.76 0.00", "N 0.00 -2.84 0.00", "C 1.17 -3.50 0.00"], "landing_from_above": ["Br 1.14 0.66 2.19", "C -1.17 3.50 -0.01", "N 0.00 2.84 -0.01", "C -1.22 4.94 0.01", "C 2.45 -2.76 -0.01", "N 2.46 -1.42 -0.01", "N 2.47 1.43 0.07", "C 3.62 0.73 0.03", "C 1.16 3.51 0.02", "C 2.45 2.77 0.03", "C 1.22 4.94 0.02", "C 3.62 -0.75 0.02", "C 4.89 -1.41 0.02", "C 4.89 1.41 0.00", "C 3.66 3.53 0.00", "C -3.62 0.74 -0.02", "C -2.45 -2.76 -0.02", "C -1.17 -3.50 -0.02", "C -3.62 -0.74 -0.02", "N -2.46 -1.42 -0.03", "N -2.46 1.42 -0.02", "C -3.67 3.53 -0.01", "C -2.45 2.76 -0.02", "N 0.00 -2.84 -0.03", "C 1.16 -3.50 -0.02"], "top_of_the_path": ["Br 0.01 0.01 0.00", "C -1.17 3.51 0.00", "N 0.00 2.85 0.00", "C -1.22 4.94 0.00", "C 2.46 -2.77 0.00", "N 2.48 -1.43 0.00", "N 2.47 1.43 0.00", "C 3.62 0.74 0.00", "C 1.17 3.51 0.00", "C 2.45 2.77 0.00", "C 1.22 4.94 0.00", "C 3.63 -0.74 0.00", "C 4.90 -1.41 0.00", "C 4.89 1.41 0.00", "C 3.67 3.53 0.00", "C -3.63 0.74 0.00", "C -2.45 -2.77 0.00", "C -1.17 -3.51 0.00", "C -3.62 -0.74 0.00", "N -2.47 -1.43 0.00", "N -2.48 1.43 0.00", "C -3.67 3.53 0.00", "C -2.46 2.77 0.00", "N 0.00 -2.85 0.00", "C 1.17 -3.51 0.00"]}, "run_times": ["r²SCAN+rVV10 relaxations of the perfect sheet's unit in VASP, at eight lattice constants (2 atoms): 292 s on 8 vCPUs (AMD EPYC).", "r²SCAN+rVV10 relaxation in VASP, with any trials of other spin states, 7 runs (66 to 67 atoms): 354 to 16,351 s each on 16 vCPUs (AMD EPYC, Intel Xeon).", "a search for resting places and paths, by the learned potential PET-MAD-S 1.6 (67 atoms): 182 s on 8 vCPUs (AMD EPYC).", "r²SCAN+rVV10 relaxation of one image across its path, in VASP, 20 runs (67 atoms): 1,035 to 11,363 s each on 16 vCPUs (AMD EPYC, Intel Xeon).", "r²SCAN+rVV10 search for a saddle in VASP, with the guest's vibrations and any trials of other spin states there, 2 runs (67 atoms): 3,861 to 5,989 s each on 16 vCPUs (Intel Xeon).", "single points in VASP, with any trials of other spin states, by r²SCAN+rVV10, rev-vdW-DF2, RPBE+D3(0), 3 runs (66 to 67 atoms): 1,938 to 13,798 s each on 16 vCPUs (AMD EPYC, Intel Xeon).", "single points in VASP, with any trials of other spin states, by r²SCAN+rVV10, HSE06+D3(BJ), 3 runs (66 to 67 atoms): 1,543 to 11,747 s each on 32 vCPUs (AMD EPYC, Intel Xeon).", "single points in VASP, with any trials of other spin states, by r²SCAN+rVV10, 2 runs (66 to 67 atoms): 445 to 10,584 s each on 16 vCPUs (AMD EPYC).", "the guest's vibrations by finite differences, in r²SCAN+rVV10, in VASP (67 atoms): 1,660 s on 16 vCPUs (AMD EPYC).", "single points in VASP, with any trials of other spin states, by r²SCAN+rVV10, rev-vdW-DF2, RPBE+D3(0), 2 runs (1 to 2 atoms): 169 to 364 s each on 8 vCPUs (AMD EPYC).", "single points in VASP, with any trials of other spin states, by r²SCAN+rVV10, HSE06+D3(BJ), 2 runs (1 to 2 atoms): 125 to 276 s each on 8 vCPUs (AMD EPYC).", "single points in VASP, with any trials of other spin states, by r²SCAN+rVV10 (1 atoms): 458 s on 8 vCPUs (AMD EPYC).", "r²SCAN+rVV10 relaxation in VASP, with any trials of other spin states (2 atoms): 178 s on 8 vCPUs (AMD EPYC)."]}